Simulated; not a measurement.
{"formula": "Mo5Ge3", "space_group": "I4/mcm", "property": "dilute substitutional solute", "of": {"solute": "Cr"}, "method": {"name": "r²SCAN supercell, relaxed in a fixed cell and corrected for its strain", "program": "dft", "known_error": "In pure non-magnetic metals, plain r²SCAN missed 22 measured heats of solution by 0.13 eV on average and up to 0.5, 32 changes of volume by 0.6 Å³ and up to 3.8, with transition metals' the worst, and 18 bindings with a vacancy by 0.07 eV and up to 0.2, and all three heats at saturation were 0.3 to 0.7 eV too high; no compound was checked."}, "notes": ["One atom of Cr took the place of one of Mo or Ge in a supercell of 48 atoms that repeats every 9.8 Å, and the atoms were relaxed in the fixed cell. Each of four unlike sites was calculated.", "An element's sites are numbered in the order in which the structure lists them."], "values": {"replaces": "Mo", "site": ["Mo", "4b", 0, 0.5, 0.25], "heat_of_solution_from_its_element_eV": 0.0, "chemical_potential_of_the_replaced_atom_for_that_heat_from_its_element_eV": -0.16, "heat_of_solution_at_saturation_eV": 0.0, "change_of_volume_Å3_per_solute_atom": -3.0, "solute_moment_μB": 2.0}, "structure": {"cell": {"a": 9.847, "c": 4.958}, "sites": [["Mo", "4b", 0, 0.5, 0.25], ["Mo", "16k", 0.0775, 0.23, 0], ["Ge", "4a", 0, 0, 0.25], ["Ge", "8h", 0.1678, 0.6678, 0]], "relaxed_in": "r²SCAN", "starting_structure": "a calculated one from the Materials Project"}, "ground_state": {"method": "r²SCAN", "program": "dft", "energy_above_hull_meV_per_atom": 47, "magnetic_order": "none"}, "notes_on_the_results": {"notes": ["Its heat of solution on Mo1 is 0.00 eV, counted from antiferromagnetic bcc Cr (space group Im-3m). By these energies the host lies above a mixture of other phases, and so can't grow in equilibrium. The conditions that those would set stand in for its growth, with a chemical potential, counted from the element at 0 K, of −0.16 eV for Mo. The heat would be 0.10 eV on Mo2, 0.54 eV on Ge1 and 0.81 eV on Ge2. None of the compounds of Cr that were calculated would form first in that growth, so the heat at saturation is the same. With little or no cost even then, it may dissolve far beyond the dilute limit, or form a compound that isn't listed. The host lies 47 meV per atom above its competing phases of other formulas, and is taken as level with them for the chemical potentials, which is a convention: setting them by the host and some of those phases could move a heat by many times that much. r²SCAN puts the magnetic metal Cr too low in energy beside many of its compounds, so a heat that is counted from it may be some tenths of an eV too high, above all where the solute loses its moment.", "With the Cr on Mo1, relaxing moves the nearest atoms: 2 Mo by 0.03 Å inwards; 4 Ge by 0.06 Å inwards. The Cr stays on the site, and as nearest neighbours has 2 Mo at 2.45 Å and 4 Ge at 2.58 Å. By the cell's stress and the host's bulk modulus, each atom of Cr would shrink the crystal by 3.0 Å³, or 20% of a mean atom's volume. The Cr has a moment of 2.01 μB. A real solute's may fluctuate or be screened, which this calculation can't show, and its size and heat depend on it. The cell has a net moment of 1.80 μB, along the solute's. The host's largest moments, up to 0.21 μB, are on 2 Mo at 2.5 Å from the solute's site.", "On Mo2 the Cr would change the volume by −0.9 Å³, has a moment of 2.80 μB, and has 6 Ge at 2.56 to 2.81 Å and 5 Mo at 2.76 to 3.03 Å. On Ge1 it would change the volume by −0.8 Å³, has a moment of 2.08 μB, and has 2 Ge at 2.41 Å and 8 Mo at 2.68 Å. On Ge2 it would change the volume by −0.8 Å³, has a moment of 1.90 μB, and has 10 Mo at 2.51 to 2.81 Å.", "No site between the atoms was calculated. Each cell was relaxed again after the Cr had been pushed 0.3 Å off its place, so that no symmetry could hold it. That gained no more than 0.02 eV. A lower form may still have been missed. Zero-point motion and the entropy of vibrations are left out."]}, "run_times": {"this_property": ["Choice of a supercell: 2 s on 16 vCPUs (AMD EPYC).", "r²SCAN single point (16 atoms, 600 k-points): 4.1 min on 4 vCPUs (Intel Xeon 6975P-C).", "r²SCAN single point, 10 runs: from 43 s (48 atoms, 3×3×3 k-mesh, spin-polarised) to 5.2 min (48 atoms, 200 k-points, spin-polarised) on 16 vCPUs, summing to 19 min.", "r²SCAN relaxation in a fixed cell, 16 runs (48 atoms, 3×3×3 k-mesh): from 22 s (4 steps) to 3.1 min (spin-polarised, 8 steps) on 16 vCPUs (AMD EPYC), summing to 21 min.", "Together these used 11 vCPU-hours.", "Its runs, timed or not, include those on the perfect crystal, but not any shared ones behind its elements' energies and its competing phases."]}}